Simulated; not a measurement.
{"formula": "Rh5Ge3", "space_group": "Pbam", "property": "electric field gradients and quadrupole couplings", "method": {"name": "r²SCAN", "program": "dft", "known_error": "In our tests on 74 crystals, 83 quadrupole couplings of various elements lay typically 10% from the measured ones, and within 25% four times in five, though small ones can be far off."}, "notes": ["The gradients are for atoms at rest. Vzz is the tensor's principal value of largest size. A coupling is the size of eQVzz/h, for the isotope's tabulated quadrupole moment Q (Stone, IAEA, INDC(NDS)-0833, 2021). A site's number counts its element's sites in the structure's order."], "caution": "Some of these results are doubtful; see the notes after them.", "structure": {"cell": {"a": 5.482, "b": 10.497, "c": 3.943}, "sites": [["Rh", "2a", 0, 0, 0], ["Rh", "4g", 0.1596, 0.2856, 0], ["Rh", "4h", 0.1637, 0.6085, 0.5], ["Ge", "2c", 0, 0.5, 0], ["Ge", "4h", 0.0917, 0.8444, 0.5]], "relaxed_in": "r²SCAN", "starting_structure": "a calculated one from the Materials Project"}, "values": {"sites": {"Rh1": {"Vzz_1e21_V_per_m2": -4.32, "asymmetry": 0.14}, "Rh2": {"Vzz_1e21_V_per_m2": -4.36, "asymmetry": 0.12}, "Rh3": {"Vzz_1e21_V_per_m2": -5.04, "asymmetry": 0.94}, "Ge1": {"Vzz_1e21_V_per_m2": 8.41, "asymmetry": 0.3, "Vzz_axis": "at 64° to its shortest bond (to Rh)", "isotope": "73Ge", "quadrupole_coupling_size_MHz": 39.8, "highest_NQR_line_MHz": 6.59}, "Ge2": {"Vzz_1e21_V_per_m2": 10.8, "asymmetry": 0.09, "Vzz_axis": "at 64° to its shortest bond (to Rh)", "isotope": "73Ge", "quadrupole_coupling_size_MHz": 51.2, "highest_NQR_line_MHz": 8.54}}}, "ground_state": {"method": "r²SCAN", "program": "dft", "energy_above_hull_meV_per_atom": 25, "magnetic_order": "none"}, "notes_on_the_results": {"notes": ["By Löwdin's projections, Ge1's p orbital along the axis of Vzz holds 0.89 electrons, and the two across it 0.95 each on average; Ge2's p orbital along the axis of Vzz holds 0.81 electrons, and the two across it 0.94 each on average. These counts move charge from anions to cations, so they compare only between sites with like neighbours, and to about 0.03 electron. In our tests an imbalance of under 0.2 electron followed the gradient poorly.", "At Rh1, Rh2 and Rh3, a coarser mesh of k-points may change the gradient by up to a quarter, or by 0.04 × 10²¹ V/m² where it is small.", "Where the asymmetry is near 1, Vzz's sign and axis say little."]}, "run_times": {"this_property": ["r²SCAN single point with electric field gradients, 2 runs (16 atoms): 12 s (400 k-points) and 14 s (768 k-points) on 16 vCPUs (AMD EPYC).", "r²SCAN single point (16 atoms, 400 k-points): 21 s on 16 vCPUs (AMD EPYC).", "Together these used 13 vCPU-minutes."]}}